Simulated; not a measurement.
{"formula": "CuNiFe4O8", "space_group": "C2/m", "property": "refractive index and optical absorption", "method": {"name": "r²SCAN+U by independent particles, moved to HSE06's gap, without excitons, local fields, phonons or spin–orbit coupling", "program": "dft", "known_error": "We have no test on magnets, and in our tests on 54 other crystals with direct gaps over 1.2 eV, it missed the refractive index measured below the gap by 3% on average."}, "notes": ["The onsets share the error of HSE06's gap. In our tests on 44 magnetic insulators of 3d metals, HSE06 missed the measured gap, mostly an edge of absorption, by 0.7 eV on average, and was usually too wide.", "The remaining notes are on the crystal's structure and ground state.", "r²SCAN binds monovalent Cu in oxides too weakly against divalent Cu and the metal, by about 0.1 eV for each Cu atom in our test against measurement. So it makes Cu₂O unstable against CuO and Cu, though the real one is stable.", "r²SCAN+U can choose the wrong magnetic order, or give one to a crystal that really has none."], "caution": "Some of these results are doubtful; see the notes after them.", "values": {"refractive_index_at_long_wavelengths": 2.24, "electronic_permittivity": 5.02, "refractive_index_at_589_nm": 2.38, "refractive_index_at_589_nm_by_polarisation": {"at 47° from a": 2.34, "at 12° from c": 2.36, "along b": 2.43}, "birefringence_at_long_wavelengths": 0.084, "birefringence_at_589_nm": 0.097, "abbe_number": null, "onset_of_direct_absorption_at_1_per_μm_eV": 2.51, "onset_above_band_gap_eV": 0.03, "onset_of_direct_absorption_at_10_per_μm_eV": 2.72, "direct_absorption_at_589_nm_per_μm": 0, "efficiency_of_an_ideal_solar_cell_0.5_μm_thick_by_direct_absorption_percent": 12.0}, "structure": {"cell": {"a": 10.383, "b": 5.872, "c": 5.84, "beta": 124.52}, "sites": [["Cu", "2a", 0, 0, 0], ["Ni", "2c", 0, 0, 0.5], ["Fe", "4e", 0.25, 0.25, 0], ["Fe", "4i", 0.3843, 0, 0.6388], ["O", "4i", 0.2452, 0, 0.7548], ["O", "4i", 0.2695, 0, 0.2504], ["O", "8j", 0.0119, 0.2356, 0.7718]], "relaxed_in": "r²SCAN+U (U = 2.4 eV on Ni and 2.5 eV on Fe)", "starting_structure": "a calculated one from the Materials Project"}, "ground_state": {"method": "r²SCAN+U", "program": "dft", "energy_above_hull_meV_per_atom": 20, "magnetic_order": "ferrimagnetic"}, "notes_on_the_results": {"notes": ["Every transition is moved up by 1.53 eV, which makes the least direct gap 2.48 eV, as in HSE06. That is also its band gap.", "The transition across r²SCAN+U's least direct gap, at Γ, is forbidden or nearly so: its Kane energy 2|p|²/m is under 0.01 eV. No transition at that point up to 3.0 eV higher has a mean Kane energy of 1 eV.", "Some polarisation reaches 1 per μm at 2.49 eV, and at 2.60 eV all of them do, a spread of 0.12 eV. The first polarisation lies along b and the last at 56° from c, 90° apart.", "Up to 9 eV, the mean ε₂, smoothed, has peaks of 1.4 at 2.8 eV, 0.52 at 3.4 eV and 6.9 at 5.6 eV.", "The mean index rises by 0.2464 from 656 to 486 nm, for an Abbe number of 5.6, which doesn't count, since the crystal absorbs at or near those wavelengths.", "Sunlight (AM1.5G) offers 6.5 mA/cm² above the band gap of 2.48 eV, of which a film 500 nm thick on a mirror, with no reflection at its front, absorbs 6.0. With only the radiative loss of a perfect absorber with that gap, a film's efficiency would be 12.0%. That is as uncertain as the absorption near the edge.", "The shift exceeds the gap that it corrects, so the strength of the absorption near the edge is uncertain. Where that absorption is strong, the index is uncertain too, even at long wavelengths. In a magnet one shift for all transitions is crude, and those within an ion's own shell, which colour many such crystals, are missing.", "The remaining notes are on the crystal's structure and ground state.", "The crystal has moments on Cu, which has no U, and in our tests on such compounds the gap in r²SCAN+U was typically a third of HSE06's."]}, "run_times": {"this_property": ["HSE06 single point with band energies (14 atoms, 48 k-points, bands at 2 k-points, spin-polarised): 36 s on 16 vCPUs (AMD EPYC).", "r²SCAN+U single point with independent-particle optics, 2 runs (14 atoms, 300 k-points, spin-polarised): 43 s (1 k-point for the optics, 43 empty bands) and 10 min (61 empty bands) on 16 vCPUs (AMD EPYC).", "Together these used 3.1 vCPU-hours."]}}